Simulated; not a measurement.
{"formula": "CeHg", "space_group": "Pm-3m", "property": "phonon-limited electrical resistivity", "method": {"name": "An attempt at harmonic phonons and their coupling to each spin's electrons by linear response in PBEsol, without spin–orbit coupling", "program": "dft", "known_error": "It leaves out magnons and disorder of the spins, and in our tests it gave 0.24 to 0.79 times the measured resistivities of seven magnets that are ordered at 300 K, and Fe's current a polarisation of 21%, against 77% measured in a film (arXiv:2412.20531), but no crystal in those tests has f electrons among its bands."}, "notes": ["It's in PBEsol since we don't run r²SCAN's linear response on magnets.", "The remaining notes are on the crystal's structure and ground state.", "A real form can lie above another if it is made at high pressure or temperature. DFT can also misrank two forms, as r²SCAN puts rutile above anatase, and hcp Co above bcc.", "r²SCAN leaves the 4f electron of trivalent Ce at the Fermi level, which can make an insulator a metal. A partly filled 4f shell has several states in r²SCAN, and a calculation can end in one that is up to 0.1 eV per atom above the lowest.", "r²SCAN can give a metal moments that are too large, or that the real one lacks, and can choose the wrong order."], "caution": "The crystal's structure or ground state is in some doubt; see the notes after the results.", "values": {"resistivity_300K_microohm_cm": null}, "structure": {"cell": {"a": 3.855}, "sites": [["Ce", "1a", 0, 0, 0], ["Hg", "1b", 0.5, 0.5, 0.5]], "relaxed_in": "r²SCAN", "starting_structure": "a measured one from the Crystallography Open Database"}, "ground_state": {"method": "r²SCAN", "program": "dft", "energy_above_hull_meV_per_atom": 69, "magnetic_order": "antiferromagnetic", "kind_of_order_is_decided_in_this_method": false}, "notes_on_the_results": {"notes": ["No value is given. PBEsol loses its moments, so the response would be of another state than the ground state's. Either state may be the real one. PBEsol treats the f electrons of Ce as ordinary band electrons, which is wrong where they are nearly localised.", "The remaining notes are on the crystal's structure and ground state.", "The crystal lies 69 meV per atom above another structure of this formula, one from the Materials Project in space group Pm-3m, which starts out like this one and relaxes to a lower minimum.", "The magnetic order is undecided, since the states that were compared may fill their orbitals differently.", "An earlier run with moments ended about 68 meV per atom below the ground state that is given, in a state of the electrons that the final runs didn't find again. So the crystal's energy is probably too high by about that, and the differences between its magnetic orders are in doubt.", "In its magnetic order, a distortion strains the crystal by up to 1.0%, which is averaged out in the structure that is given."]}, "run_times": {"this_property": ["PBEsol single point (4 atoms, 72 k-points, spin-polarised): 8 s on 4 vCPUs (Intel Xeon).", "PBEsol relaxation, 3 runs (4 atoms): from 12 s (384 k-points, 2 steps) to 54 s (2,250 k-points, 5 steps) on 4 vCPUs (Intel Xeon), summing to 1.9 min.", "PBEsol relaxation (4 atoms, 2,250 k-points, spin-polarised, 2 steps): 20 s on 16 vCPUs (Intel Xeon).", "Together these used 13 vCPU-minutes."]}}